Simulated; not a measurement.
{"formula": "Y2BiO2", "space_group": "I4/mmm", "property": "shifts of the vibrations at Γ with pressure", "method": {"name": "harmonic modes at Γ, from force constants by perturbation theory in r²SCAN, in cells with 2% less and more volume, with the shape and atoms relaxed", "program": "The DFT code, with our own scripts for the modes and their slopes", "known_error": "In our only test on a metal, Sb, the slope was nearly twice the measured one, while in 14 insulators without moments, half of 62 measured slopes, all under 10 cm⁻¹ per GPa, were met within 0.4."}, "notes": ["A Grüneisen parameter is −d ln ν/d ln V, and a slope is that times the frequency over the bulk modulus, both at zero pressure and 0 K.", "In our tests, two codes' Grüneisen parameters differed by up to 0.15 for lines above 170 cm⁻¹, and mostly by up to 0.4 for those from 90 to 150, and none under 90 was compared. For a line near 90 cm⁻¹ that pressure softens fast, they were −5.9 and −4.4.", "The k-points can move a metal's low modes far: in our tests a denser mesh raised one by half in one metal, and made a large imaginary one real in another.", "Wavevectors q are in the reciprocal axes of the conventional cell.", "The vibrations are calculated without spin–orbit coupling, which can shift them with such heavy atoms."], "caution": "Some of these results are doubtful; see the notes after them.", "structure": {"cell": {"a": 3.869, "c": 13.49}, "sites": [["Y", "4e", 0, 0, 0.3314], ["Bi", "2a", 0, 0, 0], ["O", "4d", 0, 0.5, 0.25]], "relaxed_in": "r²SCAN", "starting_structure": "a calculated one from the Materials Project"}, "values": {"highest_mode_slope_cm-1_per_GPa": 6.4, "highest_mode_gruneisen_parameter": 0.88, "least_gruneisen_parameter_of_modes_from_50_cm-1": 0.6, "modes": [{"frequency_cm-1": 59, "symmetry": "Eu", "allowed_in": "infrared", "gruneisen_parameter": 4.3, "slope_cm-1_per_GPa": 3.4, "kinetic_energy_and_motion": "Bi 50%, Y 44%"}, {"frequency_cm-1": 110, "symmetry": "A2u", "allowed_in": "infrared", "gruneisen_parameter": 2.3, "slope_cm-1_per_GPa": 3.4, "kinetic_energy_and_motion": "Bi 50%, Y 46%"}, {"frequency_cm-1": 164, "symmetry": "Eg", "allowed_in": "Raman", "gruneisen_parameter": 0.6, "slope_cm-1_per_GPa": 1.3, "kinetic_energy_and_motion": "Y 99%"}, {"frequency_cm-1": 251, "symmetry": "A1g", "allowed_in": "Raman", "gruneisen_parameter": 0.88, "slope_cm-1_per_GPa": 3.0, "kinetic_energy_and_motion": "Y 100%"}, {"frequency_cm-1": 350, "symmetry": "B1g", "allowed_in": "Raman", "gruneisen_parameter": 0.78, "slope_cm-1_per_GPa": 3.7, "kinetic_energy_and_motion": "O 100%; stretches Y–O"}, {"frequency_cm-1": 388, "symmetry": "Eu", "allowed_in": "infrared", "gruneisen_parameter": 1.13, "slope_cm-1_per_GPa": 5.9, "kinetic_energy_and_motion": "O 86%; stretches Y–O"}, {"frequency_cm-1": 443, "symmetry": "A2u", "allowed_in": "infrared", "gruneisen_parameter": 0.82, "slope_cm-1_per_GPa": 4.9, "kinetic_energy_and_motion": "O 88%; stretches Y–O"}, {"frequency_cm-1": 537, "symmetry": "Eg", "allowed_in": "Raman", "gruneisen_parameter": 0.88, "slope_cm-1_per_GPa": 6.4, "kinetic_energy_and_motion": "O 99%; stretches Y–O"}], "bulk_modulus_GPa": 74, "percent_change_of_axes_for_1_percent_of_volume": {"a": 0.27, "c": 0.46}}, "ground_state": {"method": "r²SCAN", "program": "dft", "energy_above_hull_meV_per_atom": 0, "magnetic_order": "none"}, "notes_on_the_results": {"notes": ["If it's really a metal, free electrons largely hide the infrared lines.", "Its harmonic spectrum, by frozen waves, leaves it unsettled whether any mode is imaginary. The lowest came out at 14i cm⁻¹ at q = (1/5, 1/5, 0)."]}, "run_times": {"this_property": ["r²SCAN relaxation in a fixed cell, 5 runs (5 atoms, 972 k-points): from 3 s (1 step) to 9 s (3 steps) on 16 vCPUs, summing to 29 s.", "r²SCAN DFPT Γ-point phonons with their ground state, 3 runs (5 atoms, 972 k-points): 54 to 58 s each on 16 vCPUs (AMD EPYC), summing to 2.8 min.", "Together these used 52 vCPU-minutes."]}}